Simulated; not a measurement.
{"material": "amorphous SiO₂/largely crystalline HfO₂ with an oxide layer of 75% Sr and 25% Y", "family": "dipole layers between amorphous silica and largely crystalline hafnia", "design": {"dopant": "Y", "codopant": "Sr", "share": 75}, "added_cations_1e14_per_cm2": {"Sr": 5.44, "Y": 1.81}, "method": "Learned potentials made this structure. NEP89 quenched the two films, and PET-MAD relaxed them, and then, with every mass set to 25 u, melted the middle of the stack at 5000 K, held it at 3200 K for 4.5 ps, cooled it to 1400 K in 9 ps and then to 100 K, and relaxed it. r²SCAN at 500 eV (PAW, Γ point, dipole correction) then relaxed it for up to 12 steps, towards 0.12 eV/Å. Atoms tagged 0 stayed where the potentials put them, and those tagged 2 moved as one body. The undoped stacks' and crystalline oxides' values were calculated beforehand in the DFT code, with the same PAW files. A threshold shift is the vacuum step of a blank, which is the same stack with a layer of HfO₂, less this stack's.", "check_against_measurements": "This method missed its check: for six elements, differences between mean shifts were 0.32 V off, where 0.25 was allowed and predicting no change gives 0.44. That supports a large change's direction, and not its size. The other quantities are unchecked. Measured with Sr alone, in other stacks: the most negative of five caps of unknown dose (Kirsch et al., Applied Physics Letters, 2008), whose shifts were 0.25 to 0.6 V in size (Sivasubramani et al., VLSI Symposium 2007). Measured with Y alone, in other stacks: −0.14 V for 0.1 nm of its oxide, and −0.22 V for 0.7 nm (Zheng et al., IEEE Transactions on Electron Devices, 2022).", "limits": "There is no silicon channel, gate metal or fixed charge, and the layer was put at the interface by hand. The potentials have no explicit long-range electrostatics. PET-MAD's energies favour large dipoles more than r²SCAN's do, so it probably exaggerates differences between layers. The slab's free faces can set its gap. The melt's height is fixed by an assumed volume for each oxide, which the added thickness mostly repeats.", "note": "This is one small glass. Its step scatters from glass to glass by 0.6 to 1.2 V, depending on the layer, so only the mean of many is a prediction. A state's shares are as the DFT code divides it among the atoms, and another division would give other shares.", "zero_of_the_shifts": "The blank only adds HfO₂ to HfO₂, which should shift nothing, yet its vacuum step lies 0.26 ± 0.05 V from that of the stack with no layer, for an unknown cause. So the zero of these shifts is unsure by about that much, and those from the blank were mostly more negative than the measured ones.", "threshold_shift_of_all_cells_V": {"mean": -1.021, "standard_error": 0.069, "cells": 126, "mean_from_the_stack_with_no_layer": -0.76}, "r2SCAN": {"vacuum_step_hafnia_less_silica_eV": -0.718, "slab_gap_eV": 4.181, "highest_filled_state_shares": {"O": 0.94, "Si": 0.01, "Hf": 0.01, "Sr": 0.01, "Y": 0.03}, "lowest_empty_state_shares": {"O": 0.4, "Si": 0.0, "Hf": 0.6, "Sr": 0.0, "Y": 0.0}, "threshold_shift_V": -0.25, "largest_force_left_eV_per_angstrom": 0.089, "dopants": {"Sr": {"effective_coordination_number": 5.4, "oxygen_bond_angstrom": 2.537, "share_of_its_oxygens_on_Si": 0.63, "share_of_its_oxygens_on_Hf": 0.41}, "Y": {"effective_coordination_number": 5.33, "oxygen_bond_angstrom": 2.252, "share_of_its_oxygens_on_Si": 0.4, "share_of_its_oxygens_on_Hf": 0.6}}, "Si_O_Si_bridges": 41, "oxygens_on_one_Si": 14, "O_O_bonds": 0}, "structure_from_the_learned_potentials": {"cell_angstrom": [10.5, 10.5, 29.0], "elements": "O O O Si O O Si O O Si Si Si O O Si Si O Si O Si O Si Si Si O O Si O Si O O O Si Si O O Si O O Si O O Si O O O O O O O O O O Si O Si Si O O Si O O O O O O O O Si O O O O Hf Hf O O O O O O O O Hf Hf O O Hf O O O Hf O O O O Hf Hf O O O O Hf O Hf O O O Hf O Hf Hf O O O O O Hf Hf Hf O O O Hf Hf O O Hf O Hf O O O Hf O Hf O O O O Hf O Hf O Sr Sr Sr O Y Sr Sr O Sr O O O O O Y O O", "tags": "01101111001111000100001000001101110101111011110100001100111001111000101021211221222121121211111111222211122221221211122112212211122222112112221111111111111111111", "positions_angstrom": [[9.99, 1.163, 5.279], [7.771, 2.508, 12.111], [8.53, 1.491, 15.555], [6.334, 0.602, 7.068], [10.469, 7.913, 9.165], [5.763, 9.856, 13.61], [6.606, 5.718, 14.424], [1.46, 9.466, 11.793], [8.33, 4.993, 7.771], [7.31, 4.896, 9.035], [0.195, 1.944, 9.241], [6.735, 10.374, 10.064], [0.923, 0.54, 9.561], [1.144, 3.016, 10.086], [10.016, 8.405, 7.659], [2.273, 7.023, 6.889], [2.165, 5.665, 5.99], [5.602, 7.558, 9.679], [5.89, 4.426, 8.355], [10.462, 2.546, 6.068], [2.137, 4.033, 8.06], [7.879, 7.685, 5.845], [2.578, 3.616, 9.553], [8.198, 4.75, 6.154], [9.816, 9.944, 7.158], [5.176, 10.099, 6.516], [4.969, 8.501, 6.738], [7.59, 0.715, 6.05], [8.162, 4.15, 12.091], [6.754, 6.457, 9.426], [8.616, 7.689, 7.283], [3.721, 2.48, 9.564], [3.11, 6.167, 11.303], [1.931, 10.074, 10.41], [2.608, 6.528, 8.414], [7.891, 4.426, 10.453], [9.007, 10.452, 5.833], [9.645, 4.288, 12.636], [4.395, 7.018, 10.683], [8.861, 1.474, 11.424], [4.016, 2.204, 12.277], [3.49, 7.952, 6.294], [6.491, 8.81, 14.597], [6.224, 8.877, 10.439], [9.252, 2.049, 9.935], [7.002, 4.882, 13.014], [8.546, 9.016, 5.082], [1.674, 6.779, 10.796], [6.987, 0.029, 8.433], [0.841, 7.789, 6.938], [8.214, 6.169, 5.311], [1.482, 3.083, 5.707], [5.756, 1.076, 10.527], [9.471, 0.727, 16.613], [6.249, 7.796, 6.0], [5.566, 3.624, 6.956], [1.585, 7.505, 9.382], [5.892, 9.105, 16.112], [3.394, 0.188, 10.741], [2.477, 4.132, 6.475], [10.492, 2.224, 7.65], [3.076, 6.354, 12.877], [8.067, 0.065, 11.015], [2.323, 8.927, 9.314], [3.185, 8.166, 15.448], [5.664, 2.043, 7.268], [4.088, 3.887, 6.328], [4.992, 8.235, 8.327], [4.232, 1.573, 10.84], [6.736, 4.058, 5.907], [3.058, 4.656, 10.697], [9.41, 3.754, 5.724], [3.54, 0.399, 21.905], [4.234, 8.623, 17.023], [2.128, 5.656, 22.39], [4.833, 1.86, 19.502], [2.648, 3.579, 18.012], [8.749, 2.157, 23.869], [8.751, 9.153, 23.87], [4.791, 9.059, 19.363], [1.013, 0.406, 22.104], [6.264, 3.907, 22.105], [0.691, 9.157, 23.916], [6.369, 5.6, 18.469], [10.045, 0.405, 23.497], [7.806, 4.084, 18.096], [4.911, 5.528, 19.993], [2.129, 9.156, 22.39], [10.366, 7.859, 18.686], [8.75, 5.657, 23.872], [2.991, 10.279, 17.836], [8.942, 3.99, 19.77], [0.416, 0.279, 19.169], [0.052, 4.082, 18.352], [7.497, 5.67, 20.249], [8.095, 8.874, 14.625], [8.689, 7.404, 19.752], [3.954, 3.839, 16.141], [8.792, 7.4, 21.912], [3.499, 9.154, 23.863], [8.793, 0.401, 21.913], [0.69, 2.157, 23.917], [1.178, 9.317, 18.151], [2.418, 7.547, 18.172], [3.761, 7.241, 19.757], [6.265, 0.408, 22.104], [3.539, 3.903, 21.906], [1.011, 3.906, 22.102], [4.792, 7.406, 23.491], [0.42, 6.093, 16.632], [7.38, 9.157, 22.397], [2.127, 2.157, 22.389], [8.024, 9.255, 20.24], [5.938, 2.156, 23.918], [2.331, 5.671, 20.108], [2.318, 4.244, 15.022], [8.487, 0.585, 17.941], [4.792, 0.405, 23.49], [10.045, 3.905, 23.496], [1.05, 2.34, 18.639], [10.134, 2.371, 20.083], [1.014, 7.405, 22.103], [6.266, 7.407, 22.106], [3.904, 3.668, 19.632], [4.792, 3.906, 23.49], [5.939, 5.655, 23.918], [4.882, 6.923, 17.867], [8.966, 0.628, 19.879], [5.116, 4.062, 17.916], [7.379, 2.157, 22.396], [3.497, 2.154, 23.86], [3.499, 5.657, 23.861], [0.692, 5.655, 23.916], [10.044, 7.405, 23.496], [9.988, 5.784, 20.029], [0.899, 5.979, 18.594], [3.541, 7.402, 21.905], [2.409, 2.111, 20.206], [7.774, 7.056, 18.023], [8.79, 3.904, 21.913], [7.38, 5.657, 22.398], [5.939, 9.158, 23.917], [3.726, 0.181, 19.79], [2.312, 9.14, 20.258], [3.719, 8.832, 12.913], [5.967, 1.772, 13.769], [9.472, 3.94, 16.031], [6.07, 7.256, 14.106], [1.865, 6.481, 14.85], [6.46, 1.946, 17.66], [9.809, 9.198, 12.826], [7.939, 5.799, 15.346], [1.299, 3.073, 12.79], [4.734, 2.151, 15.81], [5.396, 4.898, 15.155], [0.226, 1.779, 16.88], [10.278, 9.745, 16.583], [10.101, 1.184, 12.362], [9.238, 7.571, 16.005], [0.14, 7.564, 14.348], [7.653, 2.156, 20.236]]}, "structure_after_r2SCAN": {"cell_angstrom": [10.5, 10.5, 29.0], "elements": "O O O Si O O Si O O Si Si Si O O Si Si O Si O Si O Si Si Si O O Si O Si O O O Si Si O O Si O O Si O O Si O O O O O O O O O O Si O Si Si O O Si O O O O O O O O Si O O O O Hf Hf O O O O O O O O Hf Hf O O Hf O O O Hf O O O O Hf Hf O O O O Hf O Hf O O O Hf O Hf Hf O O O O O Hf Hf Hf O O O Hf Hf O O Hf O Hf O O O Hf O Hf O O O O Hf O Hf O Sr Sr Sr O Y Sr Sr O Sr O O O O O Y O O", "tags": "01101111001111000100001000001101110101111011110100001100111001111000101021211221222121121211111111222211122221221211122112212211122222112112221111111111111111111", "positions_angstrom": [[9.99, 1.163, 5.279], [7.758, 2.452, 12.004], [8.252, 1.281, 15.042], [6.334, 0.602, 7.068], [10.447, 7.892, 9.168], [5.688, 9.753, 13.224], [6.408, 5.632, 14.128], [1.438, 9.46, 11.658], [8.33, 4.993, 7.771], [7.31, 4.896, 9.035], [0.208, 1.93, 9.218], [6.731, 10.349, 10.051], [0.937, 0.518, 9.449], [1.173, 2.975, 10.073], [10.016, 8.405, 7.659], [2.273, 7.023, 6.889], [2.165, 5.665, 5.99], [5.617, 7.545, 9.661], [5.89, 4.426, 8.355], [10.462, 2.546, 6.068], [2.137, 4.033, 8.06], [7.879, 7.685, 5.845], [2.602, 3.561, 9.513], [8.198, 4.75, 6.154], [9.816, 9.944, 7.158], [5.176, 10.099, 6.516], [4.969, 8.501, 6.738], [7.59, 0.715, 6.05], [8.124, 4.085, 12.007], [6.771, 6.442, 9.439], [8.616, 7.689, 7.283], [3.728, 2.414, 9.443], [3.148, 6.103, 11.222], [1.936, 10.048, 10.281], [2.608, 6.528, 8.414], [7.98, 4.384, 10.38], [9.007, 10.452, 5.833], [9.551, 4.207, 12.696], [4.394, 7.005, 10.62], [8.87, 1.428, 11.367], [3.89, 2.144, 12.144], [3.49, 7.952, 6.294], [6.374, 8.714, 14.235], [6.256, 8.847, 10.408], [9.264, 2.02, 9.894], [6.856, 4.815, 12.743], [8.546, 9.016, 5.082], [1.69, 6.729, 10.768], [6.987, 0.029, 8.433], [0.841, 7.789, 6.938], [8.214, 6.169, 5.311], [1.482, 3.083, 5.707], [5.762, 1.056, 10.528], [9.245, 0.548, 16.086], [6.249, 7.796, 6.0], [5.566, 3.624, 6.956], [1.566, 7.472, 9.365], [5.744, 9.065, 15.726], [3.425, 0.107, 10.569], [2.477, 4.132, 6.475], [10.492, 2.224, 7.65], [3.124, 6.253, 12.787], [8.081, 0.027, 10.959], [2.296, 8.887, 9.205], [2.967, 8.125, 15.095], [5.664, 2.043, 7.268], [4.088, 3.887, 6.328], [4.992, 8.235, 8.327], [4.206, 1.511, 10.73], [6.736, 4.058, 5.907], [3.136, 4.613, 10.6], [9.41, 3.754, 5.724], [3.324, 0.212, 21.367], [4.1, 8.526, 16.62], [1.911, 5.469, 21.852], [4.622, 1.686, 19.04], [2.447, 3.408, 17.521], [8.532, 1.97, 23.332], [8.534, 8.966, 23.333], [4.555, 8.893, 18.852], [0.796, 0.219, 21.567], [6.047, 3.72, 21.567], [0.474, 8.97, 23.379], [6.182, 5.424, 17.946], [9.828, 0.218, 22.959], [7.612, 3.91, 17.57], [4.721, 5.369, 19.494], [1.912, 8.969, 21.852], [10.142, 7.69, 18.124], [8.533, 5.47, 23.334], [2.783, 10.162, 17.345], [8.741, 3.799, 19.241], [0.204, 0.094, 18.624], [-0.141, 3.899, 17.858], [7.296, 5.487, 19.714], [7.97, 8.724, 14.269], [8.49, 7.233, 19.234], [3.771, 3.651, 15.741], [8.575, 7.213, 21.375], [3.282, 8.967, 23.325], [8.576, 0.214, 21.376], [0.474, 1.97, 23.38], [1.002, 9.135, 17.633], [2.213, 7.346, 17.672], [3.567, 7.041, 19.242], [6.048, 0.221, 21.567], [3.322, 3.716, 21.369], [0.794, 3.719, 21.564], [4.575, 7.219, 22.954], [0.206, 5.877, 16.182], [7.164, 8.97, 21.86], [1.91, 1.97, 21.852], [7.808, 9.071, 19.715], [5.722, 1.969, 23.38], [2.148, 5.459, 19.594], [2.132, 4.097, 14.665], [8.28, 0.375, 17.419], [4.575, 0.218, 22.952], [9.828, 3.718, 22.958], [0.836, 2.155, 18.103], [9.931, 2.176, 19.551], [0.797, 7.218, 21.566], [6.049, 7.22, 21.569], [3.695, 3.505, 19.158], [4.575, 3.719, 22.953], [5.722, 5.468, 23.381], [4.69, 6.756, 17.36], [8.778, 0.434, 19.352], [4.922, 3.863, 17.482], [7.162, 1.97, 21.859], [3.28, 1.967, 23.323], [3.282, 5.47, 23.324], [0.475, 5.468, 23.379], [9.828, 7.218, 22.958], [9.785, 5.61, 19.525], [0.694, 5.788, 18.118], [3.324, 7.215, 21.368], [2.19, 1.919, 19.676], [7.549, 6.918, 17.534], [8.573, 3.717, 21.376], [7.163, 5.47, 21.861], [5.722, 8.971, 23.38], [3.494, 0.039, 19.285], [2.072, 8.969, 19.717], [3.582, 8.772, 12.764], [5.958, 1.599, 13.522], [9.326, 3.804, 15.462], [5.885, 7.167, 13.808], [1.706, 6.354, 14.551], [6.278, 1.764, 17.236], [9.755, 9.087, 12.578], [7.734, 5.689, 15.043], [1.334, 2.884, 12.701], [4.516, 1.956, 15.404], [5.213, 4.783, 14.83], [-0.023, 1.634, 16.341], [10.108, 9.601, 16.056], [10.105, 1.121, 12.292], [9.08, 7.407, 15.644], [0.003, 7.387, 13.985], [7.455, 1.966, 19.683]]}, "run_times": ["melt and quench of 2 cells with the learned potential PET-MAD, 64 runs (161 atoms): 2,506 to 7,075 s each on 4 vCPUs (AMD EPYC, Intel Xeon).", "r²SCAN relaxation, 128 runs (161 atoms): 135 to 1,122 s each on 16 vCPUs (AMD EPYC, Intel Xeon).", "HSE06 single point, 4 runs (161 atoms): 545 to 1,214 s each on 16 vCPUs (AMD EPYC, Intel Xeon)."]}